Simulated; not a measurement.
{"material": "amorphous Ta₀.₉Si₀.₁O₂.₄₅ on Si", "family": "amorphous insulators on silicon, germanium and other cubic channels", "design": {"channel": "Si", "host": "Ta", "guest": "Si", "share": 0.1, "nitrogen": 0}, "what": "one periodic stack of amorphous Ta₀.₉Si₀.₁O₂.₄₅ and Si(001), with two interfaces", "formula": "Ta28O92Si91", "method": "A stack is periodic, with two abrupt interfaces on Si(001), and has no native oxide, interlayer, hydrogen or fixed charge. The insulator has just enough extra anions to take the electrons of the faces' cut bonds. The insulator was melted and quenched between the faces by the learned potential PET-MAD, with every mass set to 25 u, under restraints that keep the channel whole, its back bonds free of anions, the anions apart and the film unpolarised. Then r²SCAN relaxed it for up to about eight steps at one k-point, with the channel's inner planes held, and lined up the two sides by the potentials at their atoms. The insulator's edges are medians over 6 cells of the glass alone, which PET-MAD quenched and r²SCAN relaxed. They are from PBE0 with 1/ε∞ of exact exchange, in one snapshot of PET-MAD's zero-point and 300 K vibrations. The channel's edges are HSE06's at r²SCAN's lattice, with the valence edge raised as spin–orbit coupling raises r²SCAN's. The code is our DFT code, but for the channel's lattice and spin–orbit shift and the glass's ε∞, which are VASP's.", "check_against_measurements": {"summary": "This method failed its check, against internal photoemission from one group on 12 channels and photoemission from seven groups on silicon. Between channels, a change in the insulator's conduction edge over the channel's valence edge was 0.68 eV off (root mean square), where 0.5 was allowed and predicting no change gives 0.70. A change of insulator was 0.69 eV off for electrons, against 0.64, and 0.87 for holes, against 0.92. Without silica, both were about twice as far off as predicting no change. Against internal photoemission, the conduction edges of insulators other than silica lay 0.5 eV too low on silicon, on average, and 0.5 eV too high on germanium. Barriers for holes were 0.7 eV too high on average, and Al₂O₃'s and HfO₂'s on silicon 0.9 to 2.3 eV too high. Nine of the alloy channels weren't compared, SiGe among them. The channel's gap, which the barrier for electrons subtracts, is unchecked, as are the density, the permittivity and the bonds.", "properties": {}}, "caveats": ["The potential feels no long-range field, and it sets where the ions near the interface end up, and so the interface's dipole. Melting eight pairs again in r²SCAN moved their mean barriers by up to 0.7 eV, and the standard errors leave that out.", "A stack has a gap if r²SCAN gives it over 0.3 eV at its one k-point. The others are averaged in, and the mean is unsound if they are the majority.", "By our own rule, a cell is partly crystallised if its cations' strongest Bragg peak is over half a perfect crystal's. Glassy ones have 0.15 to 0.4 of it, and some lie between.", "The hybrid's gaps of these glasses can miss those of real films by about 2 eV either way. Silica's is 9.9 eV against a measured 8.9 (Afanas'ev and Stesmans, 2000)."], "against_photoemission": "This very pair wasn't compared. In the check's Ta₂O₅ on Si, the barrier for holes is 0.53 eV above one group's measured value. This design may miss by another amount.", "this_stack": {"electron_barrier_ev": 0.692, "hole_barrier_ev": 3.98, "r2scan_gap_at_one_k_point_ev": 0.762}, "mean_of_all_stacks": {"electron_barrier_ev": 0.642, "hole_barrier_ev": 4.029, "percent_with_a_gap": 90.0}, "partly_crystallised": false, "strongest_bragg_peak_of_the_cations": 0.225, "mean_atom_of_the_channel_faces": {"bonds_to_insulator_anions": 2.0, "bonds_to_insulator_cations": 0.0, "bonds_along_the_face": 0.0, "share_with_under_four_bonds": 0.0}, "largest_force_left_ev_angstrom": 0.093, "quench_ps": 13.8, "structure_from_learned_potential": {"lattice_angstrom": [[10.88, 0.0, 0.0], [0.0, 10.88, 0.0], [0.0, 0.0, 31.626]], "sites_fractional": [["Si", 0.9709, 0.9869, 0.4279], ["Si", 0.2601, 0.2754, 0.4246], ["Si", 0.0288, 0.5089, 0.4296], ["Si", 0.2224, 0.7247, 0.4311], ["Si", 0.5085, 0.0291, 0.4336], ["Si", 0.7349, 0.2147, 0.433], ["Si", 0.4727, 0.4704, 0.4312], ["Si", 0.7763, 0.7701, 0.4305], ["Si", 0.1264, 0.3809, 0.3807], ["Si", 0.3745, 0.1284, 0.3866], ["Si", 0.1221, 0.8751, 0.3893], ["Si", 0.3733, 0.6232, 0.389], ["Si", 0.6282, 0.3692, 0.3917], ["Si", 0.8648, 0.1194, 0.383], ["Si", 0.6196, 0.8764, 0.3917], ["Si", 0.8782, 0.6204, 0.3896], ["Si", 0.9964, 0.2481, 0.3433], ["Si", 0.2491, 0.9986, 0.3454], ["Si", 0.9992, 0.7488, 0.345], ["Si", 0.2546, 0.505, 0.3418], ["Si", 0.5025, 0.2523, 0.3446], ["Si", 0.7412, 0.9927, 0.3431], ["Si", 0.4996, 0.7503, 0.3465], ["Si", 0.749, 0.4979, 0.3467], ["Si", 0.125, 0.125, 0.301], ["Si", 0.375, 0.375, 0.301], ["Si", 0.125, 0.625, 0.301], ["Si", 0.375, 0.875, 0.301], ["Si", 0.625, 0.125, 0.301], ["Si", 0.875, 0.375, 0.301], ["Si", 0.625, 0.625, 0.301], ["Si", 0.875, 0.875, 0.301], ["Si", 0.0, 0.0, 0.258], ["Si", 0.25, 0.25, 0.258], ["Si", 0.0, 0.5, 0.258], ["Si", 0.25, 0.75, 0.258], ["Si", 0.5, 0.0, 0.258], ["Si", 0.75, 0.25, 0.258], ["Si", 0.5, 0.5, 0.258], ["Si", 0.75, 0.75, 0.258], ["Si", 0.125, 0.375, 0.215], ["Si", 0.375, 0.125, 0.215], ["Si", 0.125, 0.875, 0.215], ["Si", 0.375, 0.625, 0.215], ["Si", 0.625, 0.375, 0.215], ["Si", 0.875, 0.125, 0.215], ["Si", 0.625, 0.875, 0.215], ["Si", 0.875, 0.625, 0.215], ["Si", 0.0, 0.25, 0.172], ["Si", 0.25, 0.0, 0.172], ["Si", 0.0, 0.75, 0.172], ["Si", 0.25, 0.5, 0.172], ["Si", 0.5, 0.25, 0.172], ["Si", 0.75, 0.0, 0.172], ["Si", 0.5, 0.75, 0.172], ["Si", 0.75, 0.5, 0.172], ["Si", 0.125, 0.125, 0.129], ["Si", 0.375, 0.375, 0.129], ["Si", 0.125, 0.625, 0.129], ["Si", 0.375, 0.875, 0.129], ["Si", 0.625, 0.125, 0.129], ["Si", 0.875, 0.375, 0.129], ["Si", 0.625, 0.625, 0.129], ["Si", 0.875, 0.875, 0.129], ["Si", 0.0, 0.0022, 0.0858], ["Si", 0.2485, 0.2496, 0.0844], ["Si", 0.9995, 0.4996, 0.0861], ["Si", 0.2474, 0.7524, 0.0867], ["Si", 0.5001, 0.9991, 0.0854], ["Si", 0.7452, 0.2559, 0.0875], ["Si", 0.4993, 0.5013, 0.0852], ["Si", 0.7483, 0.7501, 0.0848], ["Si", 0.1204, 0.3737, 0.0418], ["Si", 0.3736, 0.1224, 0.0416], ["Si", 0.126, 0.8793, 0.0427], ["Si", 0.3703, 0.6258, 0.0441], ["Si", 0.6245, 0.3782, 0.0418], ["Si", 0.8727, 0.1331, 0.0467], ["Si", 0.6224, 0.8724, 0.0408], ["Si", 0.8744, 0.624, 0.0428], ["Si", 0.9704, 0.2705, 0.9999], ["Si", 0.2703, 0.9787, 0.9976], ["Si", 0.0209, 0.7316, 0.0027], ["Si", 0.2263, 0.5215, 0.0015], ["Si", 0.5218, 0.2272, 0.0014], ["Si", 0.7328, 0.0274, 0.0052], ["Si", 0.4704, 0.7667, 0.0002], ["Si", 0.7707, 0.4821, 0.9989], ["O", 0.534, 0.6135, 0.7298], ["O", 0.038, 0.097, 0.7127], ["Ta", 0.7156, 0.2567, 0.743], ["Ta", 0.8269, 0.2637, 0.8526], ["O", 0.7003, 0.2352, 0.892], ["O", 0.9101, 0.9903, 0.6204], ["O", 0.2014, 0.2735, 0.9063], ["O", 0.4822, 0.2704, 0.954], ["O", 0.735, 0.715, 0.4763], ["Ta", 0.4724, 0.8327, 0.7863], ["O", 0.684, 0.9275, 0.5717], ["O", 0.2929, 0.5491, 0.7086], ["O", 0.4788, 0.1655, 0.791], ["O", 0.588, 0.3816, 0.7521], ["O", 0.2392, 0.3832, 0.651], ["Ta", 0.4231, 0.3253, 0.7847], ["O", 0.8702, 0.3757, 0.9849], ["O", 0.5167, 0.5152, 0.4782], ["O", 0.2818, 0.2726, 0.8135], ["O", 0.8749, 0.8793, 0.4426], ["Ta", 0.3319, 0.1058, 0.829], ["O", 0.6242, 0.6599, 0.8833], ["Ta", 0.5085, 0.5551, 0.8506], ["O", 0.6003, 0.1596, 0.7155], ["O", 0.5175, 0.6871, 0.9597], ["O", 0.6213, 0.1232, 0.4484], ["O", 0.538, 0.4622, 0.9055], ["O", 0.4405, 0.9227, 0.6403], ["O", 0.3528, 0.3103, 0.7275], ["O", 0.0037, 0.0727, 0.4684], ["O", 0.4148, 0.9483, 0.8229], ["O", 0.8328, 0.6487, 0.7777], ["O", 0.2122, 0.0383, 0.9549], ["Ta", 0.0067, 0.2439, 0.4854], ["O", 0.3466, 0.7415, 0.7555], ["O", 0.6757, 0.9986, 0.6589], ["O", 0.4193, 0.6841, 0.5354], ["Ta", 0.6236, 0.3683, 0.5999], ["Ta", 0.6892, 0.5468, 0.7512], ["O", 0.8749, 0.6978, 0.8709], ["Ta", 0.7851, 0.7972, 0.8294], ["O", 0.8291, 0.2462, 0.4715], ["Ta", 0.8551, 0.5826, 0.6476], ["O", 0.1723, 0.2391, 0.4641], ["O", 0.0552, 0.5819, 0.7331], ["O", 0.7313, 0.7756, 0.9437], ["Si", 0.6451, 0.6592, 0.9343], ["O", 0.2606, 0.9762, 0.6858], ["Si", 0.9808, 0.2171, 0.689], ["O", 0.4166, 0.9881, 0.4717], ["O", 0.2377, 0.0435, 0.7758], ["O", 0.8474, 0.1485, 0.5681], ["Si", 0.388, 0.602, 0.744], ["O", 0.1005, 0.7021, 0.5516], ["O", 0.5667, 0.8563, 0.5076], ["Ta", 0.9842, 0.5531, 0.8613], ["Ta", 0.5221, 0.018, 0.683], ["Ta", 0.526, 0.5465, 0.5367], ["O", 0.7718, 0.9177, 0.8705], ["Ta", 0.1561, 0.985, 0.7298], ["O", 0.7734, 0.623, 0.6965], ["Ta", 0.7514, 0.0474, 0.6045], ["O", 0.048, 0.2369, 0.5419], ["O", 0.627, 0.1243, 0.9907], ["O", 0.1521, 0.8369, 0.6233], ["O", 0.2653, 0.4732, 0.9551], ["O", 0.4318, 0.1672, 0.8758], ["Ta", 0.8633, 0.8782, 0.9239], ["Ta", 0.1366, 0.4746, 0.6922], ["Ta", 0.207, 0.4411, 0.8981], ["O", 0.9153, 0.8562, 0.7988], ["O", 0.9999, 0.9779, 0.9064], ["Ta", 0.0168, 0.1169, 0.5877], ["O", 0.6463, 0.8192, 0.7939], ["O", 0.3322, 0.9257, 0.5611], ["O", 0.4627, 0.4476, 0.5804], ["O", 0.8516, 0.4332, 0.8544], ["O", 0.0198, 0.5279, 0.6522], ["O", 0.9738, 0.7836, 0.9576], ["O", 0.8021, 0.416, 0.7417], ["O", 0.6552, 0.6509, 0.5602], ["O", 0.5323, 0.3919, 0.6553], ["O", 0.0575, 0.3322, 0.7106], ["O", 0.3906, 0.5098, 0.7848], ["O", 0.1273, 0.631, 0.9936], ["O", 0.7766, 0.2072, 0.798], ["O", 0.8786, 0.8215, 0.5384], ["O", 0.6599, 0.4157, 0.5448], ["O", 0.0682, 0.6572, 0.8192], ["Ta", 0.3938, 0.8517, 0.5125], ["O", 0.0179, 0.1995, 0.9584], ["Ta", 0.5342, 0.2922, 0.8972], ["O", 0.3662, 0.3691, 0.4423], ["O", 0.0997, 0.4319, 0.8473], ["Ta", 0.9972, 0.7073, 0.7693], ["O", 0.6407, 0.2003, 0.605], ["O", 0.8378, 0.2134, 0.7027], ["O", 0.9996, 0.4169, 0.4691], ["O", 0.1901, 0.1008, 0.6122], ["O", 0.809, 0.9968, 0.9618], ["Ta", 0.3871, 0.315, 0.6708], ["Ta", 0.1078, 0.114, 0.9137], ["O", 0.5199, 0.3676, 0.8372], ["O", 0.2781, 0.7837, 0.4741], ["O", 0.0629, 0.9734, 0.5577], ["Ta", 0.0163, 0.8108, 0.5786], ["O", 0.6412, 0.5561, 0.808], ["O", 0.4159, 0.1527, 0.6585], ["O", 0.0785, 0.8323, 0.737], ["O", 0.1236, 0.6179, 0.4445], ["O", 0.0644, 0.5543, 0.9124], ["O", 0.5003, 0.9262, 0.7323], ["O", 0.9654, 0.1958, 0.8712], ["O", 0.9929, 0.2206, 0.639], ["O", 0.337, 0.5118, 0.8697], ["Ta", 0.7136, 0.7888, 0.5314], ["O", 0.202, 0.0629, 0.8649], ["Ta", 0.2738, 0.9537, 0.6197], ["O", 0.8861, 0.7186, 0.616], ["O", 0.4531, 0.708, 0.8288], ["O", 0.7619, 0.4572, 0.6231], ["O", 0.3718, 0.8725, 0.9846], ["O", 0.7176, 0.542, 0.9554]]}, "structure_after_r2scan": {"lattice_angstrom": [[10.88, 0.0, 0.0], [0.0, 10.88, 0.0], [0.0, 0.0, 31.626]], "sites_fractional": [["Si", 0.9737, 0.9858, 0.4273], ["Si", 0.2628, 0.2755, 0.4231], ["Si", 0.0318, 0.5089, 0.4288], ["Si", 0.2261, 0.7223, 0.4308], ["Si", 0.5144, 0.0277, 0.4312], ["Si", 0.7383, 0.213, 0.4316], ["Si", 0.4771, 0.4655, 0.4299], ["Si", 0.778, 0.7718, 0.4291], ["Si", 0.1286, 0.3813, 0.3801], ["Si", 0.3762, 0.1273, 0.3863], ["Si", 0.1256, 0.874, 0.3899], ["Si", 0.377, 0.6217, 0.3895], ["Si", 0.6313, 0.3669, 0.3908], ["Si", 0.8688, 0.1185, 0.3825], ["Si", 0.6221, 0.8754, 0.3904], ["Si", 0.8795, 0.6198, 0.3899], ["Si", 0.9977, 0.2489, 0.343], ["Si", 0.2497, 0.9983, 0.3451], ["Si", 0.0005, 0.7492, 0.3451], ["Si", 0.2564, 0.5062, 0.3415], ["Si", 0.5028, 0.2517, 0.3441], ["Si", 0.743, 0.9935, 0.3425], ["Si", 0.4999, 0.7497, 0.3458], ["Si", 0.7501, 0.4984, 0.3462], ["Si", 0.125, 0.125, 0.301], ["Si", 0.375, 0.375, 0.301], ["Si", 0.125, 0.625, 0.301], ["Si", 0.375, 0.875, 0.301], ["Si", 0.625, 0.125, 0.301], ["Si", 0.875, 0.375, 0.301], ["Si", 0.625, 0.625, 0.301], ["Si", 0.875, 0.875, 0.301], ["Si", 0.0, 0.0, 0.258], ["Si", 0.25, 0.25, 0.258], ["Si", 0.0, 0.5, 0.258], ["Si", 0.25, 0.75, 0.258], ["Si", 0.5, 0.0, 0.258], ["Si", 0.75, 0.25, 0.258], ["Si", 0.5, 0.5, 0.258], ["Si", 0.75, 0.75, 0.258], ["Si", 0.125, 0.375, 0.215], ["Si", 0.375, 0.125, 0.215], ["Si", 0.125, 0.875, 0.215], ["Si", 0.375, 0.625, 0.215], ["Si", 0.625, 0.375, 0.215], ["Si", 0.875, 0.125, 0.215], ["Si", 0.625, 0.875, 0.215], ["Si", 0.875, 0.625, 0.215], ["Si", 0.0, 0.25, 0.172], ["Si", 0.25, 0.0, 0.172], ["Si", 0.0, 0.75, 0.172], ["Si", 0.25, 0.5, 0.172], ["Si", 0.5, 0.25, 0.172], ["Si", 0.75, 0.0, 0.172], ["Si", 0.5, 0.75, 0.172], ["Si", 0.75, 0.5, 0.172], ["Si", 0.125, 0.125, 0.129], ["Si", 0.375, 0.375, 0.129], ["Si", 0.125, 0.625, 0.129], ["Si", 0.375, 0.875, 0.129], ["Si", 0.625, 0.125, 0.129], ["Si", 0.875, 0.375, 0.129], ["Si", 0.625, 0.625, 0.129], ["Si", 0.875, 0.875, 0.129], ["Si", 0.0007, 0.0021, 0.086], ["Si", 0.2489, 0.2495, 0.0845], ["Si", 0.0004, 0.4989, 0.0862], ["Si", 0.2477, 0.7524, 0.0867], ["Si", 0.5007, 0.9987, 0.0855], ["Si", 0.7462, 0.255, 0.0874], ["Si", 0.5001, 0.5008, 0.0854], ["Si", 0.7488, 0.7495, 0.085], ["Si", 0.1222, 0.3739, 0.0414], ["Si", 0.3741, 0.1225, 0.0415], ["Si", 0.1263, 0.8803, 0.0424], ["Si", 0.372, 0.6261, 0.0442], ["Si", 0.6251, 0.3778, 0.0415], ["Si", 0.8746, 0.1326, 0.0464], ["Si", 0.6234, 0.8716, 0.0408], ["Si", 0.8755, 0.624, 0.043], ["Si", 0.971, 0.2718, 0.0004], ["Si", 0.2723, 0.9782, 0.998], ["Si", 0.0228, 0.7309, 0.0032], ["Si", 0.2278, 0.5235, 0.002], ["Si", 0.525, 0.2242, 0.002], ["Si", 0.7348, 0.0262, 0.0055], ["Si", 0.4706, 0.7677, 0.0005], ["Si", 0.7725, 0.4817, 0.9995], ["O", 0.5437, 0.618, 0.7298], ["O", 0.0554, 0.0837, 0.7098], ["Ta", 0.7297, 0.2634, 0.7405], ["Ta", 0.8317, 0.2661, 0.853], ["O", 0.7017, 0.2346, 0.8908], ["O", 0.9275, 0.9925, 0.6217], ["O", 0.2027, 0.2772, 0.9053], ["O", 0.4844, 0.2665, 0.954], ["O", 0.7346, 0.7187, 0.4754], ["Ta", 0.482, 0.8383, 0.7874], ["O", 0.7062, 0.9288, 0.5734], ["O", 0.3034, 0.556, 0.7086], ["O", 0.4845, 0.1659, 0.7888], ["O", 0.6011, 0.3871, 0.7543], ["O", 0.2481, 0.3869, 0.6514], ["Ta", 0.4336, 0.3254, 0.7841], ["O", 0.871, 0.3759, 0.9838], ["O", 0.5322, 0.5027, 0.4768], ["O", 0.2861, 0.2732, 0.8103], ["O", 0.8754, 0.8805, 0.4427], ["Ta", 0.3312, 0.1072, 0.8278], ["O", 0.6246, 0.6551, 0.884], ["Ta", 0.5102, 0.555, 0.8501], ["O", 0.6107, 0.1716, 0.7132], ["O", 0.5174, 0.6882, 0.9597], ["O", 0.6252, 0.1213, 0.4476], ["O", 0.5369, 0.4595, 0.9051], ["O", 0.4588, 0.9261, 0.6394], ["O", 0.3672, 0.3198, 0.7258], ["O", 0.0057, 0.0713, 0.4683], ["O", 0.4255, 0.9544, 0.8242], ["O", 0.8487, 0.636, 0.7816], ["O", 0.2157, 0.0397, 0.9545], ["Ta", 0.0098, 0.2429, 0.4846], ["O", 0.3576, 0.7485, 0.7554], ["O", 0.6896, 0.0014, 0.6607], ["O", 0.4376, 0.6795, 0.5308], ["Ta", 0.6429, 0.3743, 0.6008], ["Ta", 0.6968, 0.5527, 0.7512], ["O", 0.8806, 0.7046, 0.8721], ["Ta", 0.7946, 0.7996, 0.8291], ["O", 0.8317, 0.2448, 0.4707], ["Ta", 0.8665, 0.5926, 0.6531], ["O", 0.1729, 0.2364, 0.462], ["O", 0.0749, 0.5645, 0.7414], ["O", 0.7303, 0.7787, 0.9419], ["Si", 0.6453, 0.6596, 0.935], ["O", 0.2797, 0.9703, 0.6859], ["Si", 0.9999, 0.2092, 0.6895], ["O", 0.4242, 0.9814, 0.4695], ["O", 0.2443, 0.035, 0.7755], ["O", 0.8622, 0.1493, 0.5688], ["Si", 0.3972, 0.6074, 0.7444], ["O", 0.1168, 0.7028, 0.5537], ["O", 0.5759, 0.8673, 0.512], ["Ta", 0.9878, 0.5554, 0.8623], ["Ta", 0.5342, 0.0215, 0.683], ["Ta", 0.544, 0.5432, 0.5343], ["O", 0.78, 0.9223, 0.8687], ["Ta", 0.1702, 0.971, 0.7286], ["O", 0.7867, 0.648, 0.701], ["Ta", 0.7693, 0.0489, 0.6064], ["O", 0.0601, 0.2366, 0.5413], ["O", 0.6293, 0.1219, 0.9897], ["O", 0.1651, 0.8402, 0.6243], ["O", 0.2694, 0.4755, 0.9552], ["O", 0.4313, 0.1715, 0.8737], ["Ta", 0.8661, 0.8772, 0.924], ["Ta", 0.1498, 0.4692, 0.6957], ["Ta", 0.2109, 0.4446, 0.8988], ["O", 0.9232, 0.8537, 0.7969], ["O", 0.0041, 0.9787, 0.9068], ["Ta", 0.0331, 0.1198, 0.5868], ["O", 0.6559, 0.8181, 0.7929], ["O", 0.3416, 0.9196, 0.561], ["O", 0.4818, 0.4449, 0.5783], ["O", 0.855, 0.4353, 0.8562], ["O", 0.0284, 0.531, 0.6597], ["O", 0.974, 0.7828, 0.9579], ["O", 0.804, 0.4247, 0.7297], ["O", 0.6674, 0.6541, 0.5593], ["O", 0.5419, 0.3991, 0.6547], ["O", 0.0772, 0.3207, 0.7127], ["O", 0.3995, 0.5142, 0.7849], ["O", 0.1296, 0.6324, 0.9921], ["O", 0.787, 0.2219, 0.7964], ["O", 0.8925, 0.8115, 0.539], ["O", 0.6853, 0.4199, 0.5464], ["O", 0.0781, 0.6668, 0.823], ["Ta", 0.4028, 0.8501, 0.5111], ["O", 0.0198, 0.2011, 0.9583], ["Ta", 0.5362, 0.29, 0.8979], ["O", 0.3675, 0.3689, 0.4422], ["O", 0.1047, 0.4392, 0.8465], ["Ta", 0.0107, 0.7006, 0.7714], ["O", 0.6618, 0.207, 0.6074], ["O", 0.858, 0.2067, 0.7044], ["O", 0.0019, 0.4156, 0.4681], ["O", 0.2087, 0.1007, 0.6108], ["O", 0.8116, 0.9956, 0.9617], ["Ta", 0.3987, 0.3187, 0.6689], ["Ta", 0.1092, 0.1152, 0.9144], ["O", 0.5225, 0.3692, 0.8367], ["O", 0.2837, 0.7807, 0.474], ["O", 0.073, 0.9742, 0.5574], ["Ta", 0.0289, 0.811, 0.5792], ["O", 0.647, 0.5589, 0.808], ["O", 0.4263, 0.1548, 0.6577], ["O", 0.09, 0.8186, 0.7354], ["O", 0.1259, 0.6173, 0.4449], ["O", 0.0645, 0.5515, 0.9137], ["O", 0.5134, 0.9329, 0.7331], ["O", 0.9692, 0.1968, 0.8717], ["O", 0.011, 0.2202, 0.6393], ["O", 0.3391, 0.5181, 0.8693], ["Ta", 0.7246, 0.7911, 0.5307], ["O", 0.2027, 0.0669, 0.8638], ["Ta", 0.2898, 0.9532, 0.6192], ["O", 0.9062, 0.7213, 0.6194], ["O", 0.461, 0.7124, 0.8286], ["O", 0.7713, 0.4706, 0.6275], ["O", 0.3724, 0.8723, 0.9836], ["O", 0.7182, 0.5437, 0.9562]]}, "definitions": "The barrier for holes is the channel's valence edge less the insulator's, and that for electrons is the insulator's conduction edge less the channel's. By our own rule, the glass's valence edge passes over one filled level for every 20 anions, which in oxides usually puts it 0.2 to 0.7 eV under the highest, and with nitrogen can put it further. Its conduction edge passes over up to as many empty levels that are spread over fewer than ten atoms.", "run_times": ["r²SCAN and HSE06 on the channel's crystal in our DFT code (8 atoms): 26 s on 16 vCPUs (Intel Xeon).", "melt, quench and vibrations of the glass with PET-MAD, 6 runs (100 atoms): 1,555 to 1,980 s each on 4 vCPUs (AMD EPYC).", "r²SCAN relaxation of the glass in our DFT code, 6 runs (100 atoms): 198 to 371 s each on 16 vCPUs (AMD EPYC, Intel Xeon).", "levels of the glass in our DFT code, once with HSE06 and twice with dielectric-dependent PBE0, 6 runs (100 atoms): 230 to 503 s each on 16 vCPUs (AMD EPYC, Intel Xeon).", "melt and quench of the insulator on the channel with PET-MAD, 10 runs (211 atoms): 516 to 1,146 s each on 16 vCPUs (AMD EPYC, Intel Xeon).", "r²SCAN relaxation of the stack in our DFT code, 10 runs (211 atoms): 129 to 373 s each on 16 vCPUs (AMD EPYC, Intel Xeon)."]}